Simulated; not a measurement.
{"film": "amorphous Ga–Zn oxide (Ga:Zn = 1:5)", "defect": "one added H", "method": "Plane-wave PAW DFT in VASP 6.6.1, with the potentials In_d, Ga_d_GW, Zn, O and H, at 450 eV, in a periodic amorphous cell of about 72 metal atoms, made self-consistent at the one k-point (¼, ¼, ¼). Each run begins with a rough one in PBEsol, which in a charged cell gives a BRMIX warning, as it starts from neutral atoms. Every run is a single point at a structure that r²SCAN relaxed in our DFT code, in a cell that a learned potential had quenched. A defect's structure is a minimum from a search about one site. It needn't be the lowest there, nor its charge the stable one. The cell has one defect for about 100 O, and a uniform background cancels any charge. Its O are matched to the perfect film's by the least movement, which also names any vacant site, and a distance from the defect is from the nearest of that site and its H. r²SCAN and LAK are meta-GGAs, and HSE06 is a screened hybrid. A shift is a core electron's binding energy, as XPS sees it, less its element's mean in the perfect cell. An initial-state shift has no hole, and is that of the depth of r²SCAN's 1s level, for the metals too. A shift with the hole comes from the cost in total energy of taking an electron from one atom's O 1s, In 3d, Ga 2p or Zn 2p shell and out of the cell, while the valence electrons relax, without spin, and the atoms and the other core electrons are held. That cost less the 1s level's depth is set against its mean over eight O, or two atoms of that metal, drawn at random from the perfect cell, and the difference is added to the initial-state shift. A defect's cell is aligned with the perfect one on the levels of the half of the atoms that lie furthest from the defect. The atoms described are any hydroxyl's O, the nearest metal to any H on metal and, where electrons are trapped, the nearby metal or pair of metals whose spheres gain most s electrons in r²SCAN. Beside an H, those must also match the metals that hold the electrons in our DFT code. If that leaves no O or no metal, the most changed one is added, which is that within 4 Å whose 1s level the defect moves most, up or down. In, Ga and Zn count as bonded to O within 2.65, 2.35 and 2.5 Å, and to H within 2.45, 2.2 and 2.25, and H to O within 1.3.", "film's_making": "The film is modelled by 7 cubic, periodic and stoichiometric cells of 150 atoms, with no surface and no hydrogen of their own. A learned potential cooled each from a melt, at 30 K/ps from 1,900 to 700 K, at no pressure. Most compositions were cooled more slowly, but those like this one then tend to crystallise. 1 more of this film's cells was dropped for beginning to crystallise. r²SCAN relaxed the cells to zero pressure, though a cube keeps a shear stress of about 1 GPa, and aged them: it put a vacancy (neutral, and +2) or a proton at each O, or a hydride beside each metal atom, relaxed, undid that and relaxed again, and kept any form that was over 0.04 eV lower with no O–O or metal–metal bond. A wider search can still find lower ones. A sputtered or ALD film isn't made so, and its structure may differ.", "known_errors": "An initial-state shift can have the wrong sign beside a defect: in our first 450 or so defects, r²SCAN's hole added 0.4 to 1.0 eV at a hydroxyl, and took 0.3 to 1.0 eV from a metal with trapped electrons, 0.2 ± 0.1 from a hydride's metal and 0.1 ± 0.2 from an O beside a vacancy. Beside a charged defect that was alone, with no free carriers, the shifts would be roughly 0.2 eV higher for each positive charge and lower for each negative one, which can be 100% of them, and that isn't added. The few drawn atoms leave the zero of the shifts with a hole unsure by about 0.04 eV, or 8% of a shift of 0.5 eV. In five defects' cells, a cutoff of 600 eV or four k-points moved r²SCAN's shifts by at most 0.01 eV, or 2% of their mean size. Between gases, such shifts were within about 5% of those of PySCF with all electrons, though each metal had only two or three gases. No larger cell was tried, and no second code has repeated a film.", "lab_check": "Against hydroxyls' measured O 1s shifts in eight crystalline hydroxides and oxyhydroxides, r²SCAN's were 14% (0.16 eV) off on average, mostly too small, which passes our bar of 25%. LAK's and HSE06's were 12% off. In amorphous InGaZnO₄, ZnGa₂O₄ and ZnAl₂O₄, seven separations of O 1s from a metal's line, less the same in that metal's own oxide, were 92% (0.23 eV) off in r²SCAN, which misses that bar, though the sources themselves scatter by 0.1 to 0.3 eV. The shifts of metal–metal bonds in GaSe and InSe had the right sign and were 33% too small, but are too few for a test. No shift at a vacancy or a hydride was checked.", "series": "XPS shifts: added H atoms in amorphous Ga–Zn oxide (Ga:Zn = 1:5)", "cell": {"name": "cell 6, site 91", "atoms_with_no_defect": "Ga12 Zn60 O78", "side_Å": 12.24, "film's_density_g/cm³": 5.27}, "charge": "+1", "hydrogen_is": "a hydroxyl", "atoms_within_4_Å_of_the_defect_or_described_below,_by_their_numbers_in_this_cell,_xyz_in_Å": "H 150: 0.00 0.00 0.00; O 91: -0.16 -0.74 -0.64; O 109: -0.01 1.35 1.14; Zn 49: -0.70 0.03 2.38; Zn 41: -1.69 -1.85 -0.22; Zn 44: 1.34 -1.75 -1.29; Zn 65: 1.22 2.52 0.16; O 111: 1.19 -0.67 2.60; Zn 29: -1.76 2.20 0.85; O 78: -2.89 0.70 0.35; O 135: -1.91 -1.49 1.81; Zn 36: 0.48 0.58 -2.94; O 112: -1.32 1.39 -2.59; Zn 37: -2.75 0.45 -1.63; O 92: 2.65 -2.08 0.23; Ga 7: 1.79 -2.24 1.84; O 144: 2.61 1.95 -1.01; Zn 67: 1.98 1.32 2.46; O 115: 1.89 -0.77 -2.82; O 132: -2.52 -1.57 -2.10; O 148: 0.14 3.75 -0.89; Ga 6: -1.19 3.18 -2.04", "about_this_form": ["The film doesn't go back once this defect is undone, so its changes include a lasting rearrangement."], "atoms": [{"line": "O 1s of atom 91", "is": "a hydroxyl's O", "neighbours_(and_how_many_O_each_metal_has)": "Zn at 1.92 Å (4 O), Zn at 1.95 Å (4 O); H at 0.991 Å", "from_the_defect_Å": 0.99, "in_the_perfect_film": "Zn at 1.88 Å (4 O), Zn at 1.90 Å (4 O), Ga at 1.98 Å (5 O)", "moved_from_there_Å": 1.12, "initial-state_shift_in_r²SCAN_eV": 0.4, "of_which_the_change_from_the_perfect_film_eV": 0.95, "shift_with_the_hole_eV": {"r²SCAN": 1.06, "LAK": 1.2, "HSE06": 1.07}}, {"line": "Ga 2p of atom 7", "is": "the most changed metal within 4 Å", "neighbours": "O at 1.83, 1.84, 1.85 and 1.90 Å; nearest metal Zn at 2.73 Å", "from_the_defect_Å": 3.41, "in_the_perfect_film": "O at 1.85, 1.87, 1.88, 1.98 and 2.21 Å; nearest metal Zn at 2.85 Å", "moved_from_there_Å": 0.46, "initial-state_shift_in_r²SCAN_eV": 0.56, "of_which_the_change_from_the_perfect_film_eV": 0.48, "shift_with_the_hole_eV": {"r²SCAN": 0.54, "LAK": 0.57, "HSE06": 0.57}}], "other_atoms_within_4_Å": {"columns": "the atom (and its neighbours), its distance from the defect in Å, its initial-state shift in r²SCAN, and the change in that from the perfect film, in eV", "rows": ["O 109 (Zn4, was Zn5) 1.77 -0.26 0.23", "Zn 49 (4 O) 2.48 -0.03 0.28", "Zn 41 (4 O) 2.52 0.27 0.14", "Zn 44 (4 O) 2.55 0.08 0.04", "Zn 65 (4 O) 2.80 -0.35 -0.06", "O 111 (GaZn3) 2.94 0.15 0.32", "Zn 29 (4 O) 2.95 0.05 0.01", "O 78 (Zn4) 2.99 -0.33 -0.04", "O 135 (Zn4, was Zn5) 3.02 0.27 0.09", "Zn 36 (4 O) 3.03 -0.21 -0.23", "O 112 (GaZn3) 3.22 0.40 -0.09", "Zn 37 (4 O) 3.23 0.01 -0.06", "O 92 (GaZn3) 3.37 0.75 0.63", "O 144 (GaZn2) 3.41 -0.20 -0.09", "Zn 67 (5 O) 3.42 0.25 0.20", "O 115 (Zn4) 3.48 -0.14 -0.31", "O 132 (GaZn3) 3.64 0.38 -0.19", "O 148 (GaZn3) 3.85 -0.10 -0.01", "Ga 6 (4 O) 3.96 -0.14 -0.05"]}, "initial-state_shifts_in_r²SCAN_of_the_cell's_77_O_other_than_a_hydroxyl's": {"mean_change_from_the_perfect_film_of_the_10_within_4_Å_eV": 0.05, "greatest_eV": {"here": 1.02, "at_the_same_sites_in_the_perfect_film": 0.97}, "number_over_+0.8_eV": {"here": 2, "at_the_same_sites_in_the_perfect_film": 1}}, "rough_addition_to_the_shifts_beside_the_defect_if_it_were_alone,_with_no_background_or_free_carriers,_as_a_point_charge_in_the_film's_calculated_static_permittivity_eV": 0.25, "mean_seconds_for_one_hole_on_16_vCPUs,_with_the_last_two_starting_from_r²SCAN's_orbitals": {"the start in PBEsol": 187, "r²SCAN": 219, "LAK": 316, "HSE06": 2404}, "run_times": ["r²SCAN ground state, with core levels and field gradients, in VASP, 2 runs (150 to 151 atoms): 379 to 452 s each on 16 vCPUs (AMD EPYC, Intel Xeon).", "single points with a core hole in r²SCAN, then LAK, then HSE06, in VASP, 2 runs (151 atoms): 2,415 to 3,841 s each on 16 vCPUs (AMD EPYC).", "LAK ground state, with core levels and field gradients, in VASP (151 atoms): 329 s on 16 vCPUs (AMD EPYC).", "HSE06 ground state, with core levels and field gradients, in VASP (151 atoms): 2,784 s on 16 vCPUs (Intel Xeon)."]}